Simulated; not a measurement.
{"formula": "MoFeNi2", "space_group": "I4/mmm", "property": "Bader charges", "method": {"name": "r²SCAN, with Bader's analysis of the density", "program": "our DFT code", "known_error": "In our tests on over 100 crystals, our DFT code's and VASP's mean charges of an element differed by 0.01 e in the median, and by about 0.3 e at most, in perchlorates, where our DFT code's match a calculation with all the electrons."}, "notes": ["A Bader charge is not an oxidation state: in a salt it's usually smaller, and in an alloy it also counts how the atoms share the space.", "Our own script averages the atoms' charges, and gives any maximum of the density on a bond between two like atoms of a non-metal or metalloid to those atoms.", "Electrons between the atoms, as in an electride, count as an atom's unless the density has a maximum there.", "The remaining notes are on the crystal's structure and ground state.", "r²SCAN puts the magnetic metals Cr, Fe and Co too low in energy beside many of their compounds, so one that has been made can seem unstable, most of all where that element is among its competing phases.", "r²SCAN can give a metal moments that are too large, or that the real one lacks, and can choose the wrong order."], "values": {"mean_charges_e": {"Mo": 0.56, "Fe": 0.21, "Ni": -0.39}, "mean_basin_volumes_Å3": {"Mo": 13.6, "Fe": 10.8, "Ni": 11.7}}, "structure": {"cell": {"a": 3.615, "c": 7.326}, "sites": [["Mo", "2a", 0, 0, 0], ["Fe", "2b", 0, 0, 0.5], ["Ni", "4d", 0, 0.5, 0.25]], "relaxed_in": "r²SCAN", "starting_structure": "a calculated one from the Alexandria database"}, "ground_state": {"method": "r²SCAN", "program": "our DFT code", "energy_above_hull_meV_per_atom": 149, "magnetic_order": "ferrimagnetic"}, "run_times": {"this_property": ["Our DFT code, r²SCAN single point with Bader charges (4 atoms, 4,500 k-points, spin-polarised): 76 s on 4 vCPUs (AMD EPYC)."]}}